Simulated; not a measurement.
{"material": "amorphous Ge₁₆S₈₄", "nominal_atomic_percent": {"Ge": 16.0, "S": 84.0}, "how_its_cells_were_made": "A learned potential (a NEP) cooled 6 melts of about 100 atoms (starting temperature 1200 K) at 0.7 K/ps, under 0.3 GPa, and another, PET-MAD, annealed them. VASP, in r²SCAN+rVV10 without spin, then relaxed each glass's atoms and volume at 0 K. The melts were cooled under a load, which was chosen to bring six trial glasses near their measured densities. So fast a quench leaves more disorder than a real glass has, and the composition may really crystallise or unmix.", "cell": "Number 6 of 6. One cell's values scatter about the glass's.", "atoms_in_the_cell": {"Ge": 16, "S": 84}, "structure": {"method": "A learned potential's quench, last relaxed in r²SCAN+rVV10 by our DFT code.", "cubic_cell_side_angstrom": 14.052, "positions_angstrom": {"Ge": [[12.75, 8.18, 4.95], [2.96, 1.9, 13.72], [11.86, 5.0, 8.79], [4.42, 6.21, 6.75], [10.62, 0.83, 2.5], [6.52, 7.08, 11.86], [4.29, 0.76, 5.38], [10.13, 12.45, 13.88], [12.42, 10.72, 7.12], [5.71, 8.45, 8.85], [4.13, 2.92, 2.61], [1.75, 7.12, 4.4], [12.52, 0.5, 13.76], [5.56, 1.99, 11.36], [13.32, 6.28, 11.45], [4.83, 0.1, 8.72]], "S": [[5.45, 5.63, 13.2], [12.71, 1.25, 1.8], [1.75, 0.04, 13.34], [2.77, 10.47, 13.93], [13.37, 7.17, 0.38], [2.92, 2.16, 4.32], [1.39, 6.11, 12.2], [7.45, 9.15, 7.59], [13.31, 3.46, 8.01], [10.46, 4.22, 2.42], [3.16, 0.46, 7.29], [8.83, 10.71, 10.25], [9.5, 7.45, 10.41], [12.34, 7.82, 12.75], [10.7, 0.19, 4.66], [1.26, 11.3, 8.6], [12.23, 11.3, 4.02], [7.4, 11.8, 5.28], [11.32, 1.91, 5.57], [4.98, 8.69, 12.12], [3.17, 5.55, 5.02], [6.84, 4.22, 13.71], [9.32, 10.4, 13.55], [6.19, 9.94, 2.6], [4.47, 12.88, 4.22], [3.77, 4.59, 8.23], [6.0, 3.56, 5.26], [9.5, 2.98, 5.63], [13.66, 10.11, 8.89], [9.31, 7.24, 2.7], [3.08, 8.4, 3.15], [1.24, 7.45, 13.8], [7.87, 10.77, 12.18], [3.6, 2.93, 11.84], [10.3, 9.35, 10.48], [10.6, 1.39, 12.99], [0.19, 1.06, 12.43], [6.37, 1.58, 5.67], [6.04, 7.9, 2.26], [7.61, 12.93, 6.97], [4.17, 11.84, 0.53], [9.51, 13.85, 12.25], [12.71, 9.49, 3.12], [1.29, 10.53, 1.36], [9.27, 2.57, 2.03], [3.88, 8.21, 7.6], [12.16, 0.54, 9.25], [12.35, 12.34, 13.73], [14.01, 0.21, 8.4], [7.35, 3.2, 12.0], [2.29, 10.28, 3.11], [9.31, 5.45, 3.68], [0.98, 13.01, 9.68], [9.43, 13.11, 1.83], [2.96, 4.51, 1.56], [5.96, 10.89, 0.77], [13.64, 11.66, 5.47], [4.61, 1.38, 1.05], [9.22, 3.74, 7.48], [7.77, 7.32, 1.33], [1.9, 5.39, 8.47], [0.71, 8.26, 5.96], [8.75, 7.07, 12.28], [11.23, 12.79, 9.46], [3.92, 13.47, 10.68], [10.69, 12.07, 7.61], [11.28, 8.89, 6.43], [6.31, 6.49, 9.72], [10.15, 5.6, 7.48], [6.78, 8.38, 5.79], [13.0, 6.84, 9.32], [6.48, 12.92, 3.81], [12.66, 4.16, 11.76], [5.96, 1.98, 9.15], [12.57, 6.03, 4.36], [1.53, 3.28, 0.7], [10.93, 4.14, 10.64], [0.21, 6.03, 3.16], [6.12, 3.76, 3.22], [5.55, 13.87, 11.9], [6.62, 6.36, 6.08], [6.12, 12.37, 8.28], [0.62, 4.62, 7.02], [5.29, 9.92, 10.5]]}}, "density": {"method": "The volume that VASP's r²SCAN+rVV10 gave after the learned potential's quench.", "known_error": "It was about 4% under the measured density in 32 chalcogenide glasses and films.", "g_per_cm3": 2.31}, "thermal_conductivity": {"method": "Calculated by the harmonic theory of Allen and Feldman, in r²SCAN+rVV10 without spin, by our plane-wave PAW DFT code. That relaxed the cell's atoms again at its volume, to 0.003 eV/Å, and found its force constants by perturbation theory, at 300 eV and Γ. They were interpolated to 4×4×4 wavevectors, with the long-ranged forces of the Born charges. A mode's diffusivity sums its couplings to the others by the heat flux, and we gave that sum's delta function a Gaussian's standard deviation of 0.64 meV, which is four spacings of the lower half of the modes. The modes have Bose–Einstein statistics, and the structure is frozen at every temperature. Anharmonicity, the long free paths of sound waves, any electrons' heat and a film's interfaces are left out.", "known_error": "It usually reads low, and it failed its check on changes. For about 35 chalcogenide glasses and films at room temperature, it gave a median of about 0.75 of the measured value, and 0.6 to 1.15 for eight in ten. Most bulk selenides read about 0.7, as did Ge₂Sb₂Te₅, the best-measured film, while one laboratory's films and two Te-rich glasses mostly read high. It followed the changes among bulk Ge–Ga–Se glasses, but among like tellurides it did worse than assuming none. Other temperatures are unchecked, and many such glasses soften or crystallise below 600 K.", "at_300_k_w_per_m_k": 0.157, "along_x_y_and_z_at_300_k_w_per_m_k": [0.143, 0.14, 0.187], "by_temperature_w_per_m_k": {"100 K": 0.134, "150 K": 0.146, "200 K": 0.151, "250 K": 0.155, "300 K": 0.157, "400 K": 0.159, "500 K": 0.16, "600 K": 0.16}}, "dielectric_response": {"method": "Perturbation theory in r²SCAN+rVV10 by our DFT code, on one shifted k-point, with the ions' part from the harmonic modes at Γ. One soft mode can dominate that part in a cell.", "known_error": "These weren't checked against measurements, and defect levels in a quenched cell's gap can inflate them. In 99 chalcogenide cells the electronic constant was a median 6% above that of a method in VASP, and the static one 9%.", "electronic_dielectric_constant": 4.43, "static_dielectric_constant": 5.22, "mean_born_charges_e": {"Ge": 2.32, "S": -0.44}}, "run_times": ["r²SCAN+rVV10 relaxation, perturbation theory with a field and Allen–Feldman sums in our DFT code (100 atoms): 495 s on 16 vCPUs (AMD EPYC)."]}